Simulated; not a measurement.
{"formula": "LiUO2(AsO4)·4H2O", "space_group": "P4/n", "property": "lattice thermal conductivity", "of": {"temperature_K": 300}, "method": {"name": "the phonons' Boltzmann equation with three-phonon, four-phonon and isotope scattering, and wave-like tunnelling between branches, on forces from r²SCAN+rVV10", "program": "The DFT code, phono3py 4.13 and FourPhonon 1.3, with our own scripts for the force constants", "known_error": "In our tests near 300 K, some in PBEsol, crystals that were too anharmonic for this method or had imaginary modes came out at 0.3 to 4 times the measured value."}, "notes": ["An element's sites are numbered in the order in which the structure lists them.", "Wavevectors q are in the reciprocal axes of the conventional cell.", "The vibrations are calculated without spin–orbit coupling, which can shift them with such heavy atoms.", "The remaining notes are on the crystal's structure and ground state.", "Where empty 5f levels set the gap, that in r²SCAN+rVV10 can be far narrower than a hybrid functional's, and we haven't tested it against measurement.", "With spin–orbit coupling a gap in r²SCAN+rVV10 is usually too narrow, so it needn't be nearer the real one than the gap without."], "caution": "Some of these results are doubtful; see the notes after them.", "structure": {"origin_choice": 2, "cell": {"a": 6.993, "c": 9.052}, "sites": [["Li", "2a", 0.25, 0.75, 0], ["U", "2c", 0.25, 0.25, 0.3889], ["H", "8g", 0.0807, 0.1087, 0.8918], ["H", "8g", 0.0717, 0.8376, 0.2229], ["As", "2b", 0.25, 0.75, 0.5], ["O", "2c", 0.25, 0.25, 0.1914], ["O", "2c", 0.25, 0.25, 0.5863], ["O", "8g", 0.0283, 0.8052, 0.1231], ["O", "8g", 0.0713, 0.6824, 0.6134]], "relaxed_in": "r²SCAN+rVV10", "starting_structure": "a measured one, of the deuterated compound, from the Crystallography Open Database"}, "values": {"conductivity_W_per_m_K": null}, "ground_state": {"method": "r²SCAN+rVV10", "program": "dft", "energy_above_hull_meV_per_atom": 0, "magnetic_order": "none"}, "notes_on_the_results": {"notes": ["The conductivity isn't settled, since the calculation gives its phonons a mean width of 8.6% of their frequencies, which is too wide for the method, whose limit is 8%. That width may be the method's error, since the crystal has stiff bonds, with phonons up to 3544 cm⁻¹, and where such bonds swing, as in a molecular ion, this method can overstate four-phonon scattering. Without four-phonon scattering, whose calculated rates are unsure once they are so high, the mean width would be 3.4%. The fitted force constants give no imaginary phonon.", "Much of the heat would pass by tunnelling between modes, which this method overestimates in a crystal of weakly bound layers, chains or molecules. The solution itself came to 2.32 W/(m K), as a mean over directions. That and the figures below may be far off, and count as no values. In our tests, crystals that were too anharmonic mostly came out at 0.4 to 0.9 times their measured conductivities, but CuI at 4 times. The force constants were fitted to the forces in 36 randomly displaced supercells, with Born charges found by perturbation theory with r²SCAN.", "By direction, the solution came to 2.81 W/(m K) in the plane of a and b, and 1.33 along c. The lowest isn't settled, since much of it is tunnelling between modes, which this method overestimates across weakly bound layers or chains.", "The heat capacity is 2.26 MJ/(m³ K). In displacements as large as classical thermal motion's, the cubic forces are 18% of the harmonic ones. The strongest bonds set that figure, which says little of a loosely held atom. Over all the modes, most of which carry little heat, the phonons' widths are on average 8.6% of their frequencies, and would be 3.4% without four-phonon scattering. Four-phonon collisions make 24% of the scattering of those that carry the heat.", "Half of the heat is carried by phonons below 46 cm⁻¹, and nine tenths below 119, in a spectrum that reaches 3544 and whose widest gap runs from 1712 to 3390. Half is carried by free paths of over 14 nm, in modes that hold 1.4% of the heat capacity. Half is carried by phonons that are faster than 2.1 km/s, and half by those that live longer than 5.7 ps. These medians follow whichever modes still carry the heat, so more scattering can raise them.", "By frequency, in steps of 20 cm⁻¹ from zero, the shares of the heat are 11, 17, 38, 15, 5, 3, 3, 2 and 1%, with 4% above 180. By branch, counted from the lowest at each wavevector, the first 6 carry 13, 24, 23, 9, 2 and 4%, and the other 120 together 25%.", "These are the 8 modes with the largest shares of the heat on this mesh of 125 wavevectors, each with its number of equivalent wavevectors, its frequency, speed and lifetime, and their joint share: branch 2 at q = (1/5, 1/5, 1/5), ×8, 41 cm⁻¹, 3.0 km/s, 10 ps, 5.3%; branch 2 at q = (1/5, 0, 0), ×4, 19 cm⁻¹, 2.1 km/s, 22 ps, 3.9%; branch 2 at q = (1/5, 1/5, 2/5), ×8, 42 cm⁻¹, 2.8 km/s, 9.1 ps, 3.4%; branch 2 at q = (1/5, 0, 1/5), ×8, 23 cm⁻¹, 1.8 km/s, 16 ps, 3.3%; branch 2 at q = (1/5, 1/5, 0), ×4, 40 cm⁻¹, 3.1 km/s, 10 ps, 3.2%; branch 3 at q = (1/5, 0, 2/5), ×8, 42 cm⁻¹, 2.8 km/s, 8.2 ps, 3.1%; branch 1 at q = (1/5, 0, 1/5), ×8, 20 cm⁻¹, 1.7 km/s, 17 ps, 3.0%; branch 3 at q = (0, 0, 1/5), ×2, 23 cm⁻¹, 2.7 km/s, 28 ps, 2.9%. The modes nearest Γ also stand for the longer waves that the mesh misses, so their shares, and those of the lowest frequencies, depend on the mesh. The four-phonon rates are sampled at random, so the lifetime and share of a mode that is scattered mostly that way can be far off.", "It would be 24% higher without four-phonon scattering, 1% higher with one isotope of each element, and 1% lower by relaxation times, which treat every collision as resisting the flow. Tunnelling between modes gives 34% of it, or 0.78 W/(m K), which is left out of the shares of the heat above. Our own correction for the longest sound waves, which phono3py's mesh samples poorly, gives 8% of the conductivity. In grains of 100 nm, whose walls scatter every phonon, it is 2.07 W/(m K), or 89% as much. That includes 0.78 W/(m K) of tunnelling, which was calculated again with the walls' scattering added to the modes' widths. Of the heat in those grains, tunnelling aside, half is carried below 49 cm⁻¹ and nine tenths below 130, and the lowest three branches carry 56%. Tunnelling isn't calculated again for the mean values without four-phonon scattering and with one isotope of each element, but is held at 0.78 W/(m K).", "By the fitted force constants, the lowest optical mode at Γ is 47 cm⁻¹, moving the atoms mostly perpendicular to c, with 66% of its kinetic energy on U, 21% on O and 13% on As; and the lowest mode of the waves that double the cell, at Z, is 17 cm⁻¹, moving the atoms mostly perpendicular to c, with 57% of its kinetic energy on U, 24% on O (15% on O4) and 19% on As. Under 40 cm⁻¹ the fit can be off by tens of cm⁻¹, and can hide a weak instability. A mode can be low because its atoms are heavy, so these shares needn't show which atom is held most loosely.", "At 300 K its phonons are strongly damped. Heat then also shifts their frequencies, which is left out, and can change the value by a third or more. The widths and the four-phonon share may be too high, and the conductivity too low, since the crystal has stiff bonds, with phonons up to 3544 cm⁻¹, and where such bonds swing, as in a molecular ion, this method can overstate four-phonon scattering. Hydrogen's zero-point motion is large, and its effect on the force constants is left out. In our test, r²SCAN gave LiH 1.5 times its measured conductivity, and NaH 3 times a pressed pellet's.", "A separate calculation of its harmonic spectrum, by frozen waves, found no imaginary mode at its own wavevectors."]}, "run_times": {"this_property": ["Drawing of randomly displaced supercells: 3 s on 4 vCPUs (AMD EPYC).", "r²SCAN+rVV10 single point, 40 runs: from 12 s (126 atoms, 4 k-points) to 45 s (210 atoms, 6 k-points) on 16 vCPUs (AMD EPYC), summing to 15 min.", "r²SCAN DFPT permittivity and Born charges with their ground state (42 atoms, 36 k-points, 144-point k-mesh for the field's response in a reduced basis): 5.1 min on 16 vCPUs (AMD EPYC).", "phono3py and FourPhonon, phonon Boltzmann transport with three-phonon scattering and randomly sampled four-phonon processes, after a fit of force constants to given forces (42 atoms, 125 three-phonon q-points): 7.9 min on 16 vCPUs (AMD EPYC).", "Together these used 7.5 vCPU-hours."]}}